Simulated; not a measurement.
{"formula": "CuNiO2", "space_group": "C2/m", "property": "dielectric response", "method": {"name": "r²SCAN+U (U = 2.4 eV on Ni) finite displacements for the vibrations and the Born charges, by forces and Berry phases, and HSE06 perturbation theory for the electronic permittivity, at 0 K, in its magnetic order", "program": "dft", "known_error": "In our tests of this method on magnetic insulators in which HSE06 gave a value, most of them with a U, the electronic permittivity was typically 5% from the measured one (12 crystals, whose mean errors reached 10%), and the static one typically 7% (15, many measured at room temperature, whose mean errors reached 21%)."}, "notes": ["Perturbation theory here doesn't take r²SCAN with spin, so the electronic permittivity is HSE06's, on the same structure.", "The indices and the reflectance, at normal incidence, hold well below the gap and above the vibrations, and the polarisability is by Clausius and Mossotti's relation. A single permittivity is a mean over directions, and the single index and the reflectance follow from the mean electronic permittivity. The principal indices are listed lowest first, and the birefringence is their spread.", "Tensors have x along a and y in the plane of a and b, and a Born tensor is that of the atom at its site's listed position, with a row for each direction of the field.", "The listed frequencies are harmonic, at Γ and transverse, with each degenerate set given once. Stability away from Γ wasn't calculated.", "The remaining notes are on the crystal's structure and ground state.", "r²SCAN binds monovalent Cu in oxides too weakly against divalent Cu and the metal, by about 0.1 eV for each Cu atom in our test against measurement. So it makes Cu₂O unstable against CuO and Cu, though the real one is stable.", "r²SCAN+U can choose the wrong magnetic order, or give one to a crystal that really has none."], "caution": "Some of these results are doubtful; see the notes after them.", "structure": {"cell": {"a": 5.47, "b": 2.825, "c": 5.603, "beta": 117.26}, "sites": [["Cu", "2a", 0, 0, 0], ["Ni", "2c", 0, 0, 0.5], ["O", "4i", 0.4201, 0, 0.7312]], "relaxed_in": "r²SCAN+U (U = 2.4 eV on Ni)", "starting_structure": "a calculated one from the Materials Project"}, "values": {"static_permittivity": 10.2, "electronic_permittivity": 5.46, "ionic_permittivity": 4.73, "refractive_index": 2.34, "principal_refractive_indices": [2.1, 2.44, 2.451], "birefringence": 0.351, "reflectance_below_the_gap": 0.16, "electronic_polarisability_Å3_per_formula_unit": 5.49, "static_permittivity_tensor": [[8.67, 0, -0.63], [0, 10.8, 0], [-0.63, 0, 11.1]], "electronic_permittivity_tensor": [[4.52, 0, -0.39], [0, 6.01, 0], [-0.39, 0, 5.85]], "born_charges_e": [{"site": "Cu", "mean": 1.93, "tensor": [[1.1, 0, -0.1], [0, 2.61, 0], [-0.1, 0, 2.09]]}, {"site": "Ni", "mean": 2.18, "tensor": [[2.29, 0, -0.2], [0, 1.89, 0], [-0.07, 0, 2.35]]}, {"site": "O", "mean": -2.06, "tensor": [[-1.69, 0, 0.15], [0, -2.25, 0], [0.09, 0, -2.22]]}], "infrared_active_frequencies_cm-1": [154, 203, 319, 386, 457, 469], "permittivity_that_each_adds": [0.13, 0.04, 0.21, 1.29, 1.52, 1.54], "other_optical_frequencies_cm-1": [290, 374, 570], "highest_polar_longitudinal_frequency_cm-1": 624}, "ground_state": {"method": "r²SCAN+U", "program": "dft", "energy_above_hull_meV_per_atom": 31, "magnetic_order": "antiferromagnetic"}, "notes_on_the_results": {"notes": ["Of the 4.73 that the ions add to the mean permittivity, 1.54 comes from the vibration at 469 cm⁻¹ (kinetic energy 78% O and 17% Cu), 1.52 from that at 457 cm⁻¹ (76% O and 22% Cu) and 1.29 from that at 386 cm⁻¹ (73% O and 25% Ni). The lowest vibration that adds 0.1 or more is at 154 cm⁻¹ (57% Cu and 37% Ni), and adds 0.13. The polar vibrations' mean frequency, weighted by what each adds and taken over inverse squares, is 388 cm⁻¹.", "The lowest optical vibration's kinetic energy is 57% Cu and 37% Ni, and the highest one's 100% O.", "Where the gap without exact exchange is narrow or closed, as it is here, HSE06's electronic permittivity can be far off.", "The structure's symmetry forbids piezoelectricity.", "For comparison, the crystal was relaxed again and calculated wholly in PBEsol, with a U of 7 eV on Cu and 6.2 eV on Ni. Its volume there is 0.5% smaller. That gives a mean electronic permittivity of 7.95 and a static one of 13.1, with the lowest vibration at 137 cm⁻¹. That relaxation, and any run in PBEsol with phonons or Berry phases, count in this record's times, but not in its values.", "The remaining notes are on the crystal's structure and ground state.", "A non-collinear magnetic order, of which none was calculated, is likely to be lower.", "The crystal has moments on Cu, which has no U, and in our tests on such compounds the gap in r²SCAN+U was typically a third of HSE06's."]}, "run_times": {"this_property": ["r²SCAN+U finite-difference Γ-point phonons with their ground state (8 atoms, 180 k-points, spin-polarised): 3.9 min on 16 vCPUs (AMD EPYC).", "r²SCAN+U single point with Berry-phase polarisation, 5 runs (8 atoms, 300 k-points, spin-polarised): 49 to 78 s each on 4 vCPUs (AMD EPYC), summing to 5.8 min.", "r²SCAN+U single point with Berry-phase polarisation, 4 runs (8 atoms, 300 k-points, spin-polarised): 31 to 41 s each on 16 vCPUs (AMD EPYC), summing to 2.3 min.", "HSE06 single point (8 atoms, 60 k-points, spin-polarised): 12 s on 16 vCPUs (AMD EPYC).", "HSE06 DFPT permittivity and Born charges with their ground state (8 atoms, 60 k-points, spin-polarised): 4.2 min on 16 vCPUs (AMD EPYC).", "PBEsol+U single point, 5 runs (8 atoms, spin-polarised): from 3 s (64 k-points, light settings) to 18 s (480 k-points) on 4 vCPUs (AMD EPYC), summing to 40 s.", "PBEsol+U search for the lowest filling of the orbitals, 2 runs (8 atoms, 45 k-points, spin-polarised, light settings): 4 to 8 s each on 4 vCPUs (AMD EPYC).", "PBEsol+U relaxation (8 atoms, 120 k-points, spin-polarised, 6 steps): 16 s on 4 vCPUs (AMD EPYC).", "PBEsol+U single point with band energies (8 atoms, 480 k-points, bands at 229 k-points, spin-polarised): 9 s on 16 vCPUs (AMD EPYC).", "PBEsol+U single point with band energies, 2 runs (8 atoms, 480 k-points, spin-polarised): 9 s (bands at 54 k-points) and 17 s (bands at 41 k-points) on 4 vCPUs (AMD EPYC).", "PBEsol+U DFPT Γ-point phonons, permittivity and Born charges with their ground state (8 atoms, 180 k-points, 720-point k-mesh for the field's response in a reduced basis, spin-polarised): 4.3 min on 16 vCPUs (AMD EPYC).", "Together these used 4.5 vCPU-hours."]}}